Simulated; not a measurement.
{"formula": "MgMnCu4Ga2", "space_group": "P4/mmm", "property": "magnetic ground state among collinear orders", "method": {"name": "r²SCAN", "program": "dft", "known_error": "On metals of V to Ni other than oxides and halides in our tests, it told rightly whether a magnet has a net moment or is an antiferromagnet in 82 of 96, made strong magnets' net moments 14% too large on average, and gave moments to 13 of 22 that have no magnetic order. Its competing phases and elements may have used any of our builds. Put on one zero, their energies agreed within 0.13 meV per atom in nine of ten, but about one magnetic run in fifty ended in another state."}, "notes": ["The moments are spins alone, and a site's is that within a sphere whose radius is about 0.4 of its atom's shortest bond.", "A label such as Ga2 counts that element's sites, in the structure's order.", "Moments that are too large can reverse the polarisation's sign, as they do in iron.", "In our tests r²SCAN made most magnetic metals' net moments too large, a few by over half. A weak moment can be several times too large, and even a large one may not be real."], "caution": "Some of these results are doubtful; see the notes after them.", "values": {"magnetic_order": "ferromagnetic", "kind_of_order_is_decided_in_this_method": true, "net_moment_μB_per_formula_unit": 4.05, "magnetisation_T": 0.44, "site_moments_μB": {"Mn": 3.85, "Cu": 0.03, "Ga2": -0.03}, "spin_polarisation_at_fermi_level_percent": -2, "list_of_orders": [{"order": "parallel spins", "energy_meV_per_magnetic_atom": 0}, {"order": "spins opposed in none of the Mn–Mn pairs at 4.24 Å and all at 5.96 Å", "energy_meV_per_magnetic_atom": 4.1}, {"order": "spins opposed in all of the Mn–Mn pairs at 4.24 Å and none at 5.96 Å", "energy_meV_per_magnetic_atom": 38}, {"order": "spins opposed in 1/4 of the Mn–Mn pairs at 4.24 Å and none at 5.96 Å", "energy_meV_per_magnetic_atom": 41}]}, "structure": {"cell": {"a": 4.261, "c": 5.894}, "sites": [["Mg", "1a", 0, 0, 0], ["Mn", "1d", 0.5, 0.5, 0.5], ["Cu", "4i", 0, 0.5, 0.2595], ["Ga", "1b", 0, 0, 0.5], ["Ga", "1c", 0.5, 0.5, 0]], "relaxed_in": "r²SCAN", "starting_structure": "a calculated one from the Open Quantum Materials Database"}, "ground_state": {"method": "r²SCAN", "program": "dft", "energy_above_hull_meV_per_atom": 56}, "notes_on_the_results": {"notes": ["By their coarse meshes of k-points, the list's energies can be several meV off.", "The polarisation is averaged over about 0.1 eV, and is negative since it favours the minority spin.", "This is the lowest state found from seven collinear starts. The list's distances and energies, per Mn, are from rougher runs with fewer k-points, on the structure relaxed from parallel spins. With the two compared states relaxed and with the full k-points, the best other state lies 15.4 meV per Mn higher. The list leaves out further states, from +64 up."]}}